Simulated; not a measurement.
{"formula": "BSb", "space_group": "F-43m", "property": "relaxed structure and ground state", "method": {"name": "r²SCAN", "program": "VASP 6.6.1", "in_general": "The crystal is relaxed with density functional theory in VASP, a plane-wave PAW code, using r²SCAN, a meta-GGA functional, with spin. DFT starts from a learned potential's guess (PET-MAD or PET-OMat) where that lies near the starting structure, and from the starting structure too where the guess goes far. A few collinear magnetic orders are tried wherever a moment survives, and the relaxation keeps the starting symmetry unless such an order lowers it. All this is at 0 K, for perfectly ordered crystals, without zero-point energy, spin–orbit coupling, a Hubbard U or long-range dispersion forces. VASP gives the energies, forces and stresses, and our own optimiser moves the atoms and the cell, with the stress corrected for the finite cutoff."}, "values": {"volume_Å3_per_atom": 18.09, "density_g_per_cm3": 6.09, "formation_energy_eV_per_atom": 0.307, "cohesive_energy_eV_per_atom": 4.04, "band_gap_eV": 0.86, "least_direct_gap_eV": 2.83, "magnetic_order": "none"}, "structure": {"cell": {"a": 5.25}, "sites": [["B", "4a", 0, 0, 0], ["Sb", "4c", 0.25, 0.25, 0.25]], "relaxed_in": "r²SCAN", "starting_structure": "a calculated one from the Materials Project", "before_relaxation": {"space_group": "F-43m", "cell": {"a": 5.282}, "sites": [["B", "4a", 0, 0, 0], ["Sb", "4c", 0.25, 0.25, 0.25]]}}, "notes_on_the_results": {"notes": ["Relaxed BSb: space group F-43m, 2 atoms in the primitive cell, 18.09 Å³ per atom, 6.09 g/cm³", "Neighbours: B has 4 Sb at 2.27 Å. Sb has 4 B at 2.27 Å [SbB₄ tetrahedron]. The shortest Sb–Sb distance is 3.71 Å.", "Formation energy: 0.307 eV per atom, from α-rhombohedral B (space group R-3m) and rhombohedral Sb (space group R-3m).", "Magnetism: no moments survive from a start with parallel spins.", "Band gap (r²SCAN): 0.86 eV, indirect, from Γ to X. The least direct gap is 2.83 eV, at Γ."]}, "run_times": {"this_calculation": ["The learned potential PET-MAD, first guess at the structure, which DFT may not use (2 atoms): 13 s on 4 vCPUs (AMD EPYC).", "VASP, r²SCAN single point, 2 runs (2 atoms): 19 s (5×5×5 k-mesh, spin-polarised, light settings) and 22 s (8×8×8 k-mesh) on 4 vCPUs (AMD EPYC).", "The learned potential PET-OMat, finite-difference Hessian to precondition DFT's relaxation (2 atoms): 10 s on 4 vCPUs (AMD EPYC).", "VASP, r²SCAN relaxation (2 atoms, 7×7×7 k-mesh, 2 steps): 34 s on 4 vCPUs (AMD EPYC).", "VASP, r²SCAN single point with band energies (2 atoms, 8×8×8 k-mesh, bands at 144 k-points): 43 s on 4 vCPUs (AMD EPYC).", "Together these used 9.4 vCPU-minutes."]}}